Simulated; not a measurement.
{"formula": "Ba6AsP2S", "space_group": "P2_1/c", "property": "band gap", "method": {"name": "HSE06, without phonons or spin–orbit coupling", "program": "dft", "known_error": "In our tests HSE06 left no gap in two magnets that are measured to have one of about 1 eV or more."}, "notes": ["The calculation keeps the crystal's symmetry, so it could miss a gap that needs orbitals or charges to order, or atoms to pair.", "The remaining notes are on the crystal's structure and ground state.", "r²SCAN+rVV10 can give a metal moments that are too large, or that the real one lacks, and can choose the wrong order."], "caution": "The crystal's structure or ground state is in some doubt; see the notes after the results.", "values": {"band_gap_eV": 0.0}, "structure": {"cell": {"a": 7.701, "b": 8.527, "c": 13.751, "beta": 122.01}, "sites": [["Ba", "4e", 0.0894, 0.0644, 0.2526], ["Ba", "4e", 0.2734, 0.6875, 0.0884], ["Ba", "4e", 0.4058, 0.1862, 0.0815], ["As", "2a", 0, 0, 0], ["P", "4e", 0.3067, 0.1002, 0.7549], ["S", "2d", 0.5, 0, 0.5]], "relaxed_in": "r²SCAN+rVV10", "starting_structure": "a calculated one from the Alexandria database"}, "ground_state": {"method": "r²SCAN+rVV10", "program": "dft", "energy_above_hull_meV_per_atom": 126, "band_gap_eV": 0.0, "magnetic_order": "ferromagnetic", "kind_of_order_is_decided_in_this_method": false}, "notes_on_the_results": {"notes": ["The valence and conduction bands overlap, by at least 0.33 eV.", "It isn't counted as a half-metal in HSE06: the minority spin has a gap of 1.35 eV, but the Fermi level lies at or beyond its upper edge.", "The remaining notes are on the crystal's structure and ground state.", "The magnetic order is undecided, since a rougher run with opposed spins, which are slight within the atomic spheres, ended near or below parallel spins and wasn't followed up."]}, "run_times": {"this_property": ["HSE06 single point with band energies (20 atoms, 18 k-points, bands at 12 k-points, spin-polarised): 2.0 min on 32 vCPUs (Intel Xeon)."]}}